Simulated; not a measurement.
{"molecule": "Hf(OEt)3", "what": "The cross section and rate for the ionisation of triethoxohafnium by electrons, with its polarisability, in the gas", "formula": "C6H15HfO3", "ligands": {"OEt": "ethoxo"}, "about": "Each species is calculated as one molecule in vacuum, in its lowest form found. Molecules are chosen to fill series, and some have never been made.", "series": ["The ions of M(OEt)3, in the gas", "The ions of HfX3, in the gas", "The ions of HfCl₃₋ₙ(OEt)ₙ, in the gas", "The ions of Hf(NMe2)₃₋ₙ(OEt)ₙ, in the gas", "The ions of Hf(OEt)ₙ, in the gas"], "method": {"structure": "The lowest form found of the neutral, a doublet, from starts that the learned potential OrbMol-v2 proposed. It was relaxed in ωB97X-D3(BJ), in PySCF.", "cross_section": "The binary-encounter-Bethe (BEB) model of Kim and Rudd (Phys. Rev. A 50, 3954), a formula with no fitted constant, on the binding and kinetic energies of Hartree–Fock orbitals from PySCF 2.15.1. Those are in def2-TZVP. The level with the largest share (100%) of the orbital that ωB97X-D3(BJ)'s ion lacks is moved to ωB97M-V's vertical ionisation energy, as is any that lies above that, and the others keep Hartree–Fock's energies, which are often too deep. The rates depend strongly on those levels, so they're rougher than the peak. It's the total over all the ions that a collision gives, but leaves out excitation followed by autoionisation. Orbitals of like energies are listed together. Atoms beyond Ne have that basis uncontracted, and SBKJC core potentials, after Huo and Kim (Chem. Phys. Lett. 319, 576). Ionisation from those cores is left out.", "on_G₀W₀'s_levels": "The same sum, on ωB97X-D3(BJ)'s orbitals in that basis, with their binding energies from PySCF's G₀W₀ (density-fitted, by analytic continuation), and with no level moved. Each estimates a band of the photoelectron spectrum, without spin–orbit coupling, though beyond about 20 eV a real band often breaks up into satellites. Levels that DFT puts deeper than 40 eV only keep DFT's energies, and are marked so. A level's make-up is Löwdin's, in the free atoms' orbitals. Each spin has levels of its own, which only roughly stand for the ion's multiplets.", "dipole_and_polarisability": "ωB97M-V without its VV10 term, in PySCF, with all electrons in x2c-TZVPPall and diffuse functions. The polarisability is the electronic part alone, from the dipole in small static fields."}, "checks_against_measurements": ["On 1 measured peak cross section of a transition metal's compound, BEB on Hartree–Fock's levels is off by 0.30 Å² (2.0%), but that is too few to judge. BEB on G₀W₀'s levels is off by 9.7%.", "The rates, and the cross sections away from the peak, aren't checked.", "On 23 measured first photoelectron bands of transition metals' compounds (mostly closed shells), G₀W₀ is off by a mean of 0.25 eV (2.6%) and at most 0.7 eV, which passes the limit of 5% that was set beforehand. Their deeper levels aren't checked.", "On 16 measured polarisabilities (of hydrides, halides, three metallocenes and OsO4), ωB97M-V is off by a mean of 0.31 Å³ (3.6%), which passes the limit of 6% that was set beforehand, as do its trends. It had no case like this one, so this counts as unchecked."], "vertical_ionisation_energy_eV": {"ωB97M-V": 6.1, "PBE0-D3(BJ)": 6.15, "r²SCAN-D4": 6.22, "B2GP-PLYP-D3(BJ)": 6.05}, "Hartree–Fock_orbitals_[binding_eV,kinetic_eV,electrons]": [[6.8, 22.2, 1, "moved to the ionisation energy"], [11.4, 50.5, 3], [11.5, 54.5, 1], [11.8, 46.2, 5], [11.9, 50.4, 3], [14.1, 33.4, 10], [14.3, 30.6, 2], [15.5, 43.9, 3], [15.8, 42.5, 3], [17.0, 42.8, 4], [17.3, 29.5, 6], [17.5, 42.6, 2], [22.4, 40.3, 6], [27.0, 40.3, 6], [35.1, 69.9, 5], [35.7, 70.2, 1], [43.2, 44.4, 1], [44.7, 43.2, 5], [80.8, 33.1, 2], [305.9, 436.0, 12], [558.5, 794.4, 6]], "BEB_cross_section_Å²": {"8 eV": 0.518, "10 eV": 0.995, "12 eV": 1.48, "15 eV": 3.42, "20 eV": 8.34, "30 eV": 16.1, "50 eV": 22.8, "70 eV": 24.6, "100 eV": 24.4, "200 eV": 19.8, "500 eV": 11.9, "1000 eV": 7.25}, "its_peak": {"eV": 80, "Å²": 24.8}, "BEB_rate_coefficient_for_Maxwellian_electrons_m³_per_s": {"kT = 2 eV": {"value": 1.3e-15, "with_the_methods'_highest_and_lowest_ionisation_energies": [1.2e-15, 1.4e-15]}, "kT = 3 eV": {"value": 6.6e-15, "with_the_methods'_highest_and_lowest_ionisation_energies": [6.3e-15, 6.7e-15]}, "kT = 5 eV": {"value": 3.4e-14, "with_the_methods'_highest_and_lowest_ionisation_energies": [3.3e-14, 3.4e-14]}, "kT = 10 eV": {"value": 1.7e-13, "with_the_methods'_highest_and_lowest_ionisation_energies": [1.6e-13, 1.7e-13]}}, "on_G₀W₀'s_levels": {"G₀W₀_levels_[binding_eV,kinetic_eV,electrons,make-up]": [[6.1, 22.4, 1, "56% Hf 5d, 41% Hf 6s"], [10.0, 58.8, 2, "74% O 2p"], [10.2, 51.7, 2, "67% O 2p"], [10.6, 48.0, 2, "52% O 2p, 22% H 1s"], [10.6, 51.5, 6, "58% O 2p"], [13.3, 33.5, 10, "47% C 2p, 34% H 1s"], [13.6, 31.3, 2, "51% C 2p, 37% H 1s"], [14.2, 42.5, 4, "56% C 2p, 30% O 2p"], [14.4, 41.0, 2, "51% C 2p, 31% O 2p"], [15.5, 44.5, 2, "38% C 2p, 37% O 2p"], [15.7, 43.3, 2, "38% O 2p, 36% C 2p"], [16.0, 28.5, 6, "57% C 2p, 24% H 1s"], [16.0, 43.2, 2, "40% O 2p, 35% C 2p"], [20.0, 41.9, 2, "31% H 1s, 31% C 2s"], [20.2, 41.6, 4, "31% C 2s, 30% H 1s"], [23.7, 41.9, 6, "50% C 2s, 26% H 1s"], [29.9, 70.0, 6, "61% O 2s"], [39.3, 44.0, 1, "100% Hf 5p"], [40.5, 42.9, 5, "94% Hf 5p", "DFT's"], [72.4, 33.5, 2, "98% Hf 5s", "DFT's"], [280.0, 435.5, 12, "99% C 1s", "DFT's"], [522.3, 793.8, 6, "100% O 1s", "DFT's"]], "BEB_cross_section_Å²": {"8 eV": 0.512, "10 eV": 0.985, "12 eV": 2.18, "15 eV": 4.89, "20 eV": 10.9, "30 eV": 19.6, "50 eV": 26.8, "70 eV": 28.5, "100 eV": 27.9, "200 eV": 22.4, "500 eV": 13.3, "1000 eV": 8.09}, "its_peak": {"eV": 76, "Å²": 28.6}, "BEB_rate_coefficient_for_Maxwellian_electrons_m³_per_s": {"kT = 2 eV": 1.6e-15, "kT = 3 eV": 8.4e-15, "kT = 5 eV": 4.4e-14, "kT = 10 eV": 2e-13}, "agreement": "Its first level, at 6.11 eV, is within 1% of ωB97M-V's vertical ionisation energy. Its peak is 15% above that on Hartree–Fock's levels, and its rate at kT = 3 eV is 27% above theirs."}, "in_ωB97M-V": {"dipole_moment_D": 0.42, "mean_polarisability_Å³": 21.5}, "atoms_in_ωB97X-D3(BJ)_Å": "Hf 0.000 0.000 0.000; C 2.348 -0.504 -3.275; C 1.660 -1.559 -2.422; O 0.935 -0.977 -1.374; H 1.606 0.183 -3.712; H 2.913 -0.973 -4.097; H 3.049 0.088 -2.666; H 0.974 -2.163 -3.044; H 2.409 -2.255 -2.001; C -1.864 -0.509 3.597; C -1.582 -1.526 2.500; O -0.918 -0.943 1.414; H -2.493 0.309 3.212; H -0.923 -0.073 3.969; H -2.387 -0.982 4.443; H -0.967 -2.353 2.900; H -2.529 -1.973 2.146; C 0.916 3.588 -1.547; C 0.159 3.304 -0.257; O 0.021 1.928 -0.037; H 0.383 3.157 -2.409; H 1.020 4.673 -1.710; H 1.923 3.144 -1.509; H 0.689 3.756 0.601; H -0.844 3.766 -0.296", "run_times": ["ωB97X-D3(BJ) relaxations of a neutral species, with its vibrations, and its single points in four functionals and with spin–orbit coupling, and its ions at that structure, its Hartree–Fock orbitals and its dipole in small fields, in PySCF (25 atoms): 1,843 s on 16 vCPUs (AMD EPYC).", "ωB97X-D3(BJ) single points of a neutral and its cation, with the neutral's Hartree–Fock orbitals and G0W0 levels, in PySCF (25 atoms): 684 s on 16 vCPUs (AMD EPYC)."]}